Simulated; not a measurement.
{"formula": "Ti2Pd2Pt", "space_group": "Cmcm", "property": "Bader charges", "method": {"name": "r²SCAN, with Bader's analysis of the density", "program": "our DFT code", "known_error": "In our tests on over 100 crystals, our DFT code's and VASP's mean charges of an element differed by 0.01 e in the median, and by about 0.3 e at most, in perchlorates, where our DFT code's match a calculation with all the electrons."}, "notes": ["A Bader charge is not an oxidation state: in a salt it's usually smaller, and in an alloy it also counts how the atoms share the space.", "Our own script averages the atoms' charges, and gives any maximum of the density on a bond between two like atoms of a non-metal or metalloid to those atoms.", "Electrons between the atoms, as in an electride, count as an atom's unless the density has a maximum there.", "The values leave out spin–orbit coupling."], "structure": {"cell": {"a": 14.222, "b": 4.721, "c": 4.577}, "sites": [["Ti", "8g", 0.1066, 0.2249, 0.25], ["Pd", "8g", 0.1958, 0.7124, 0.25], ["Pt", "4c", 0, 0.6965, 0.25]], "relaxed_in": "r²SCAN", "starting_structure": "a calculated one, made by putting other elements into a structure from the Materials Project or the Crystallography Open Database and relaxing it with the learned potential PET-OMat"}, "values": {"mean_charges_e": {"Ti": 1.56, "Pd": -0.79, "Pt": -1.54}, "mean_basin_volumes_Å3": {"Ti": 9.6, "Pd": 17.7, "Pt": 22.2}}, "ground_state": {"method": "r²SCAN", "program": "our DFT code", "energy_above_hull_meV_per_atom": 2, "magnetic_order": "none"}, "run_times": {"this_property": ["Our DFT code, r²SCAN single point with Bader charges (10 atoms, 576 k-points): 37 s on 4 vCPUs (AMD EPYC)."]}}